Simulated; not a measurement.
{"formula": "ZnBeGe2N4", "space_group": "I-4", "property": "relaxed structure and formation energy", "method": {"name": "r²SCAN", "program": "dft", "known_error": "On compounds other than oxides and halides in our tests, it missed measured formation enthalpies by 0.06 eV per atom and volumes by 1.6% on average. Its competing phases and elements may have used one too. Put on one zero, their energies agreed within 0.13 meV per atom in nine of ten, but about one magnetic run in fifty ended in another state."}, "notes": ["A learned potential took the relaxation's first steps, and DFT finished it. No distortion of lower symmetry was looked for, except any that an order of spins or orbitals brings, so the crystal may be unstable against one.", "The hull is built from a list of measured and predicted phases of these elements, in the same method. Most of those were relaxed by a learned potential and then loosely by DFT, which in a few left the potential's cell as it was.", "A label such as Ge1 counts that element's sites, in the structure's order.", "The formation energy is relative to hcp Zn, hcp Be, diamond Ge and N₂ molecules.", "Our list of phases has no other structure of this formula, so none was compared.", "The gap in r²SCAN is typically 20 to 30% too narrow, by our tests."], "values": {"formation_energy_eV_per_atom": -0.512, "energy_above_hull_meV_per_atom": 38, "cohesive_energy_eV_per_atom": 4.54, "band_gap_eV": 2.91, "gap_is_direct": true, "least_direct_gap_eV": 2.91, "density_g_per_cm3": 5.59, "volume_Å3_per_atom": 10.23, "magnetic_order": "none", "dimensions_of_bonding": 3, "is_polar": false, "nearest_neighbours_Å": {"Be–N": 1.8, "Ge–N": 1.86, "Zn–N": 2.0}, "neighbours": {"Zn": "4 N at 2.00 Å [ZnN₄ tetrahedron]", "Be": "4 N at 1.80 Å [BeN₄ tetrahedron]", "Ge1": "4 N at 1.86 Å [GeN₄ tetrahedron, angles 103 to 113°]", "Ge2": "4 N at 1.87 Å [GeN₄ tetrahedron, angles 107 to 115°]", "N": "1 Be at 1.80 Å, 2 Ge at 1.86 and 1.87 Å and 1 Zn at 2.00 Å"}, "shortest_distances_of_other_pairs_Å": {"Zn–Be": 3.07, "Zn–Ge": 3.07, "Be–Ge": 3.07, "Ge–Ge": 3.07}, "lowest_mixture_of_other_formulas": [{"formula": "BeGeN2", "space_group": "Pna2_1", "share_of_atoms": 0.5, "formation_energy_eV_per_atom": -0.764, "structure_is_from": "the Materials Project"}, {"formula": "ZnGeN2", "space_group": "Pna2_1", "share_of_atoms": 0.5, "formation_energy_eV_per_atom": -0.336, "structure_is_from": "the Materials Project"}], "energy_above_that_mixture_meV_per_atom": 38}, "structure": {"cell": {"a": 4.352, "c": 8.648}, "sites": [["Zn", "2a", 0, 0, 0], ["Be", "2c", 0, 0.5, 0.25], ["Ge", "2b", 0, 0, 0.5], ["Ge", "2d", 0, 0.5, 0.75], ["N", "8g", 0.2286, 0.2429, 0.3658]], "relaxed_in": "r²SCAN", "before_relaxation": {"source": "a calculated one from the Open Quantum Materials Database", "space_group": "I-4", "cell": {"a": 4.366, "c": 8.678}, "sites": [["Zn", "2a", 0, 0, 0], ["Be", "2c", 0, 0.5, 0.25], ["Ge", "2b", 0, 0, 0.5], ["Ge", "2d", 0, 0.5, 0.75], ["N", "8g", 0.2269, 0.2449, 0.365]]}}, "notes_on_the_results": {"notes": ["Through its 4 N, Zn shares corners with 4 Be and 8 Ge. Through its 4 N, Be shares corners with 4 Zn and 8 Ge. Through its 4 N, each Ge shares corners with 4 Zn, 4 Be and 4 Ge (Ge–N–Ge 110°).", "No moments survive from a start with parallel spins.", "The band gap is direct, at Γ."]}, "run_times": {"relaxation_and_ground_state": ["The learned potential PET-MAD, first guess at the structure, which DFT may not use (8 atoms): 18 s on 4 vCPUs (Intel Xeon).", "r²SCAN single point, 2 runs (8 atoms): 6 s (128 k-points, spin-polarised) and 6 s (432 k-points) on 4 vCPUs (Intel Xeon 6975P-C).", "r²SCAN relaxation (8 atoms, 128 k-points, 5 steps): 4 s on 16 vCPUs (AMD EPYC).", "r²SCAN single point with band energies (8 atoms, 128 k-points, bands at 97 k-points): 4 s on 16 vCPUs (AMD EPYC).", "r²SCAN single point with band energies (8 atoms, 128 k-points, bands at 3 k-points): 6 s on 4 vCPUs (Intel Xeon Platinum 8488C).", "Together these used 4.5 vCPU-minutes."]}}